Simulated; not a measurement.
{"formula": "C13H14FIN2", "space_group": "P-1", "property": "Bader charges", "method": {"name": "r²SCAN+rVV10, with Bader's analysis of the density", "program": "our DFT code", "known_error": "In our tests on over 100 crystals, our DFT code's and VASP's mean charges of an element differed by 0.01 e in the median, and by about 0.3 e at most, in perchlorates, where our DFT code's match a calculation with all the electrons."}, "notes": ["Sites are numbered by element in the order of the structure's list, and are given only where an element's atoms differ by 0.05 e or more.", "A Bader charge is not an oxidation state: in a salt it's usually smaller, and in an alloy it also counts how the atoms share the space.", "Our own script averages the atoms' charges, and gives any maximum of the density on a bond between two like atoms of a non-metal or metalloid to those atoms.", "The values leave out spin–orbit coupling.", "The remaining notes are on the crystal's structure and ground state.", "In a crystal of molecules, the gap in r²SCAN+rVV10 was typically 35 to 45% narrower than by G₀W₀ in our tests."], "values": {"mean_charges_e": {"C": 0.18, "H": 0.06, "N": -1.3, "I": 0.18, "F": -0.7}, "charges_of_unlike_sites_e": {"C1": -0.05, "C2": 0.0, "C3": 0.0, "C4": -0.05, "C5": 0.49, "C6": 0.43, "C7": -0.26, "C8": 0.0, "C9": 0.0, "C10": 0.54, "C11": 0.54, "C12": 0.35, "C13": 0.35, "H1": 0.06, "H2": 0.09, "H3": 0.09, "H4": 0.07, "H5": 0.06, "H6": 0.03, "H7": 0.06, "H8": 0.09, "H9": 0.04, "H10": 0.01, "H11": 0.03, "H12": 0.04, "H13": 0.06, "H14": 0.06}, "mean_basin_volumes_Å3": {"C": 10.3, "H": 6.5, "N": 13.0, "I": 42.1, "F": 17.1}}, "structure": {"cell": {"a": 7.305, "b": 9.159, "c": 9.814, "alpha": 75.15, "beta": 85.22, "gamma": 79.27}, "sites": [["C", "2i", 0.0076, 0.1243, 0.3031], ["C", "2i", 0.0396, 0.1782, 0.9062], ["C", "2i", 0.0263, 0.696, 0.3802], ["C", "2i", 0.043, 0.603, 0.7888], ["C", "2i", 0.0811, 0.2559, 0.2285], ["C", "2i", 0.1392, 0.775, 0.1427], ["C", "2i", 0.1553, 0.2571, 0.666], ["C", "2i", 0.1885, 0.195, 0.8087], ["C", "2i", 0.1761, 0.7117, 0.2834], ["C", "2i", 0.1758, 0.8599, 0.6474], ["C", "2i", 0.2243, 0.6016, 0.736], ["C", "2i", 0.3333, 0.3857, 0.1094], ["C", "2i", 0.384, 0.1007, 0.2035], ["H", "2i", -0.0013, 0.4956, 0.8416], ["H", "2i", 0.0604, 0.1301, 1.0178], ["H", "2i", 0.0525, 0.6469, 0.491], ["H", "2i", 0.0917, 0.011, 0.3232], ["H", "2i", 0.2319, 0.9609, 0.5889], ["H", "2i", 0.2457, 0.4585, 0.0245], ["H", "2i", 0.3299, 0.1594, 0.845], ["H", "2i", 0.3183, 0.6762, 0.3174], ["H", "2i", 0.3198, 0.493, 0.7496], ["H", "2i", 0.3371, 0.0192, 0.1551], ["H", "2i", 0.3437, 0.4517, 0.1863], ["H", "2i", 0.3948, 0.0491, 0.3168], ["H", "2i", 0.4719, 0.3543, 0.065], ["H", "2i", 0.5221, 0.1185, 0.1602], ["N", "2i", 0.2588, 0.2469, 0.175], ["N", "2i", 0.294, 0.7263, 0.6659], ["I", "2i", 0.3823, 0.277, 0.5177], ["F", "2i", 0.2851, 0.7919, 0.0483]], "relaxed_in": "r²SCAN+rVV10", "starting_structure": "a measured one from the Crystallography Open Database"}, "ground_state": {"method": "r²SCAN+rVV10", "program": "our DFT code", "energy_above_hull_meV_per_atom": 258, "magnetic_order": "none"}, "run_times": {"this_property": ["Our DFT code, r²SCAN+rVV10 single point with Bader charges (62 atoms, 72 k-points): 55 s on 16 vCPUs (Intel Xeon)."]}}